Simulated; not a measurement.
{"formula": "RbPdNp2S4", "space_group": "Cmcm", "property": "relaxed structure and formation energy", "method": {"name": "r²SCAN", "program": "dft", "known_error": "On compounds of Pa to Cm in our tests, with or without rVV10, it missed over 50 measured formation enthalpies by 0.07 to 0.08 eV per atom and 147 volumes by 2.2% on average."}, "notes": ["A learned potential took the relaxation's first steps, and DFT finished it. No distortion of lower symmetry was looked for, except any that an order of spins or orbitals brings, so the crystal may be unstable against one.", "The values with spin–orbit coupling rest on a further run, with no atom moved and the spins started along c. All the others leave it out. With Pa to Cm we haven't tested the coupling's effect on the formation energy against measurement, and it can differ much between functionals and between programs.", "The hull is built from a list of measured and predicted phases of these elements, in the same method. Most of those were relaxed by a learned potential and then loosely by DFT, which in a few left the potential's cell as it was.", "In our tests the cohesive energies of 22 transition metals missed by 0.4 eV per atom on average, and a compound carries its elements' errors in proportion.", "In our tests the cohesive energies of Th to Cm missed by up to 1 eV per atom.", "A label such as S1 counts that element's sites, in the structure's order.", "The formation energy is relative to bcc Rb, fcc Pd (ferromagnetic in r²SCAN, unlike the real metal; the moments lower that metal by about 10 meV per Pd atom), α-Np and orthorhombic S₈.", "Our list of phases has no other structure of this formula, so none was compared.", "A partly filled 5f shell has several states in r²SCAN, and a calculation can end in one that is up to 0.1 eV per atom above the lowest, with another gap and another ranking of the magnetic orders. In our tests, r²SCAN's volumes for metals with moments on uranium, plutonium or americium ran from 6% too small to 15% too large.", "The moments on neptunium are the spins alone, without the orbital moment, which opposes the spin and is usually as large or larger. The real moments on neptunium, and their order, may be quite different, and in many such metals they vanish.", "Neptunium has no stable isotope, so this crystal is radioactive.", "r²SCAN can give a metal moments that are too large, or that the real one lacks, and can choose the wrong order."], "caution": "Some of these results are doubtful; see the notes after them.", "structure": {"cell": {"a": 4.11, "b": 13.84, "c": 13.898}, "sites": [["Rb", "4c", 0, 0.109, 0.25], ["Pd", "4c", 0, 0.8371, 0.25], ["Np", "8f", 0, 0.3657, 0.0653], ["S", "4a", 0, 0, 0], ["S", "4c", 0, 0.4294, 0.25], ["S", "8f", 0, 0.2621, 0.604]], "relaxed_in": "r²SCAN", "before_relaxation": {"source": "a calculated one from the Alexandria database", "left_out_as_compressed": true, "compared_with": "the relaxed cell, which is over 3% larger"}}, "values": {"formation_energy_eV_per_atom": -1.725, "energy_above_hull_meV_per_atom": 7, "cohesive_energy_eV_per_atom": 4.9, "band_gap_eV": 0.0, "states_at_fermi_level_per_eV_per_atom": 0.21, "unenhanced_sommerfeld_coefficient_mJ_per_K2_per_mol_of_atoms": 0.49, "density_g_per_cm3": 6.67, "volume_Å3_per_atom": 24.7, "magnetic_order": "ferromagnetic", "kind_of_order_is_decided_in_this_method": false, "net_moment_μB_per_formula_unit": 7.02, "formation_energy_with_spin_orbit_eV_per_atom": -1.686, "band_gap_with_spin_orbit_eV": 0.0, "states_at_fermi_level_with_spin_orbit_per_eV_per_atom": 0.22, "dimensions_of_bonding": 3, "is_polar": false, "nearest_neighbours_Å": {"Pd–S": 2.42, "Np–S": 2.71, "Rb–S": 3.22}, "neighbours": {"Rb": "8 S (2 at 3.22, 4 at 3.39 and 2 at 3.79 Å) and 3 Pd (1 at 3.76 and 2 at 3.77 Å) [1 more S at 4.44 Å]", "Pd": "4 S (2 at 2.42 and 2 at 2.45 Å) and 4 Np at 3.31 Å [PdS₄ tetrahedron, angles 107 to 116°]", "Np": "6 S (1 at 2.71, 3 at 2.76 and 2 at 2.92 Å) and 2 Pd at 3.31 Å [NpS₆ octahedron, angles 80 to 96°]", "S1": "4 Np at 2.92 Å and 2 Rb at 3.79 Å", "S2": "2 Pd at 2.42 Å (116° apart), 2 Np at 2.71 Å and 2 Rb at 3.22 Å", "S3": "1 Pd at 2.45 Å, 3 Np at 2.76 Å and 2 Rb at 3.39 Å"}, "lowest_mixture_of_other_formulas": [{"formula": "RbNpS2", "space_group": "R-3m", "share_of_atoms": 0.5, "formation_energy_eV_per_atom": -1.961, "structure_is_from": "Alexandria"}, {"formula": "Np2S3", "space_group": "Pnma", "share_of_atoms": 0.25, "formation_energy_eV_per_atom": -2.181, "structure_is_from": "the Materials Project"}, {"formula": "Pd3NpS4", "space_group": "Pm-3n", "share_of_atoms": 0.2, "formation_energy_eV_per_atom": -1.031, "structure_is_by_analogy": true}, {"formula": "Pd", "share_of_atoms": 0.05}], "energy_above_that_mixture_meV_per_atom": 7}, "notes_on_the_results": {"notes": ["The states at the Fermi level are averaged over about 0.1 eV. Its bands overlap so little that this average may be what gives it most of them, so they and the Sommerfeld coefficient are only rough.", "Through its 4 S, Pd shares edges with 4 Np, and corners with 2 Pd (Pd–S–Pd 116°) and 2 Np. Through its 6 S, Np shares edges with 2 Pd and 5 Np, and corners with 1 Pd and 3 Np (Np–S–Np 142 to 180°). That count leaves out Rb.", "The magnetic order is undecided, since the states that were compared may fill their orbitals differently.", "It has no gap, as the valence and conduction bands overlap, by at least 0.15 eV. DFT can miss strong correlation in the 5f bands of neptunium, so the real states at the Fermi level may be quite different.", "With spin–orbit coupling it has no gap, as the valence and conduction bands, of both spins together, overlap by at least 0.08 eV. Without it there is none, as they overlap by at least 0.15 eV. The two overlaps come from different k-points, so a change in them needn't all be the coupling's."]}, "run_times": {"relaxation_and_ground_state": ["The learned potential PET-OMat, first guess at the structure, which DFT may not use (16 atoms): 8 s on 4 vCPUs (AMD EPYC).", "r²SCAN single point (16 atoms, 24 k-points, spin-polarised): 9.8 min on 4 vCPUs (Intel Xeon).", "r²SCAN single point, 17 runs (spin-polarised): from 43 s (16 atoms, 180 k-points, light settings) to 29 min (32 atoms, 108 k-points) on 16 vCPUs, summing to 3.2 h.", "r²SCAN single point, 3 runs (32 atoms, spin-polarised): from 15 min (120 k-points) to 24 min (126 k-points) on 32 vCPUs, summing to 61 min.", "r²SCAN relaxation, 2 runs (spin-polarised): 9.5 min (16 atoms, 96 k-points, 7 steps) and 14 min (32 atoms, 48 k-points, 6 steps) on 16 vCPUs (Intel Xeon).", "r²SCAN relaxation, 2 runs (32 atoms, 48 k-points, spin-polarised): 19 min (4 steps) and 20 min (6 steps) on 32 vCPUs (Intel Xeon).", "r²SCAN relaxation, with its SCF unconverged (32 atoms, 48 k-points, spin-polarised): 5.5 min on 16 vCPUs (Intel Xeon).", "r²SCAN single point with band energies, 4 runs (16 atoms, 240 k-points, spin-polarised): from 10 min (bands at 17 k-points) to 17 min (bands at 130 k-points) on 16 vCPUs (Intel Xeon), summing to 55 min.", "r²SCAN single point with density of states (16 atoms, 96 k-points, 768-point k-mesh for the density of states, spin-polarised): 7.8 min on 16 vCPUs (Intel Xeon).", "r²SCAN+SOC single point with density of states (16 atoms, 96 k-points, 768-point k-mesh for the density of states): 57 min on 16 vCPUs (Intel Xeon).", "r²SCAN+SOC single point with band energies (16 atoms, 96 k-points, bands at 18 k-points): 47 min on 16 vCPUs (Intel Xeon).", "Together these used 157 vCPU-hours."]}}